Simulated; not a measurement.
{"step": "Mo(acac)* + O* → Mo(CH3C(O)CHC(CH2)O)* + OH*", "abbreviations": {"acac": "acetylacetonate, C5H7O2"}, "face": "Mo(321)", "about": "Part of a network of reactions for the thermal atomic layer deposition of Mo on itself. The slab was cut from the crystal at rev-vdW-DF2's lattice (a = 3.149 Å), and is 8.2 Å thick, with its lowest 45% of atoms held. It has narrow (110) terraces, between close-packed steps. In rev-vdW-DF2's tests of this slab with Cl, CO and an adatom, a finer k-mesh than the energies' moved an energy of adsorption by up to 0.02 eV (0.9%), a wider cell (where the site was the same) by 0.010 eV (0.5%), and more held layers by 0.007 eV (0.4%), where the percentages are of those energies' mean size.", "method": "Plane-wave PAW DFT in our DFT code. rev-vdW-DF2 made the structures and vibrations, from starts that learned potentials proposed, and r²SCAN+rVV10, optB88-vdW and RPBE are single points on those structures. optB88-vdW is close kin to rev-vdW-DF2, so their agreement shows little, and RPBE has no dispersion, so it binds large fragments too weakly. A star marks what is adsorbed. Each fragment is alone in its cell on a clean face, where a film that grows is crowded and rough. Energies are electronic, with no zero-point energy unless they say so. The slab is Mo66, with its lowest 30 atoms held, in a cell of 1.11 nm² by 25 Å, with a dipole correction. Its k-mesh is 2×2 shifted for structures and 3×3 for energies, which are extrapolated from a Gaussian smearing of 0.2 eV. Each energy had a search for lower electronic states. rev-vdW-DF2's also tested for a magnet, and the other methods have spin only where it found one. Wavenumbers are with the slab held still, so by the reduced mass the stretch of a bond to one of its atoms is too low, by up to about half where that atom is much the lighter. Reactants and products are each at their lowest found, and apart, from runs that aren't among those timed here. Atoms count as bonded within 1.22 times the sum of their covalent radii plus 0.1 Å, and hollows of different stacking aren't told apart.", "search": "The learned potential PET-MAD began 18 scans and 40 guesses with the bonds half made, and refined the lowest, which it also tried at 24 other places. Another learned potential climbed from 32 copies of the lowest tops. DFT tried 4 of the lowest paths, and a lower one may exist. Moves between sites and conformers are taken to be faster than the step. One calculator jumped between all these structures, which is the likely cause of any warning on its trajectory's energy.", "known_errors": ["Against 15 barriers of small molecules on Ru, Rh, Ir and NiAl, derived from measurements (three are those of functionals that match molecular beams, one of them RPBE), the mean absolute error was 0.41 eV (46% of the mean size) in rev-vdW-DF2, 0.50 (55%) in r²SCAN+rVV10, 0.35 (39%) in optB88-vdW and 0.16 (18%) in RPBE. On average rev-vdW-DF2 put the 7 from the gas 0.56 eV (77%) too low, the 5 splittings on the surface 0.29 eV (31%) too low and the 3 recombinations 0.28 eV (22%) too high. In rev-vdW-DF2, 29 differences between them of over 0.2 eV (0.87 on average) were 58% off, and 86% had the right sign. So rev-vdW-DF2 missed our pass mark (0.2 eV and 25%, with differences under 50% off and 85% right in sign). RPBE met it. Trends between faces are barely tested. No measured case had a halogen, a precursor or a large ligand, or was on Mo or a silicide.", "In all 26 whole reactions that were checked against tabulated enthalpies (of metal halides, carbonyls and RuO₄), all four methods put the way from the gaseous precursor to the film too far uphill, by a mean 1.6 to 1.9 eV a molecule (47% to 57% of the mean size). Their spread doesn't show this error, and how it's shared among the steps is unknown.", "A random 162 steps were searched again on PET-MAD alone, about three times as hard and from another seed. In rev-vdW-DF2 its top was over 0.1 eV lower (about 14% of a typical barrier) in 24, and that much higher in 11. Only 10 of the lower ones were converged saddles that lead to the products, and those were at most 0.5 eV lower.", "As a test of the program alone, VASP made r²SCAN+rVV10 single points on the same structures for 1099 steps of smaller fragments without spin. Its barriers differed from our DFT code's by a mean 0.004 eV (0.6% of their mean size), and by at most 0.03."], "outcome": "The top is a saddle that was converged on DFT's forces, with a negative curvature along its mode. DFT relaxations from its two sides gave the structures before and after it. Those could stop at 0.05 eV/Å, so either may be a shelf and no true minimum.", "top_above_the_reactants_eV": {"rev-vdW-DF2": 1.19, "r²SCAN+rVV10": 1.25, "optB88-vdW": 1.16, "RPBE": 1.08, "range": "0.17 eV, 15% of their mean size (0.09 eV without RPBE)"}, "reaction_energy_eV": {"rev-vdW-DF2": 0.08, "r²SCAN+rVV10": 0.06, "optB88-vdW": 0.23, "RPBE": 0.09, "range": "0.17 eV, 148% of their mean size (0.17 eV without RPBE)", "signs": "agree"}, "rates": {"about": "By transition-state theory, at kT/h over the highest in free energy of the top and the two sides, with no tunnelling, diffusion or count of equivalent paths. Where two fragments meet, a constant is per site, and is to be multiplied by both coverages. The adsorbate's atoms vibrate harmonically on a rigid slab, with imaginary modes and those under 50 cm⁻¹ raised to that, which understates the entropy of what is loosely bound.", "°C": [200, 300, 400], "forward": {"rev-vdW-DF2_zero_point_change_to_the_top_eV": -0.09, "rev-vdW-DF2_prefactor_over_the_top_at_300_°C_per_s": "2.1e+12", "log10_rate_constant_per_s": {"rev-vdW-DF2": [0.6, 2.6, 4.1], "r²SCAN+rVV10": [0.0, 2.1, 3.6], "optB88-vdW": [0.9, 2.9, 4.3], "RPBE": [1.8, 3.7, 5.0], "range": [1.8, 1.6, 1.4], "range_without_RPBE": [0.9, 0.8, 0.7]}}, "backward": {"rev-vdW-DF2_zero_point_change_to_the_top_eV": -0.03, "rev-vdW-DF2_prefactor_over_the_top_at_300_°C_per_s": "6.2e+12", "log10_rate_constant_per_s": {"rev-vdW-DF2": [1.2, 3.2, 4.7], "r²SCAN+rVV10": [0.3, 2.5, 4.1], "optB88-vdW": [3.1, 4.8, 6.0], "RPBE": [2.6, 4.4, 5.7], "range": [2.8, 2.3, 1.9], "range_without_RPBE": [2.8, 2.3, 1.9]}}}, "in_rev-vdW-DF2": {"apart": {"Mo(acac)*": "Mo to 6 Mo; C to 1 Mo (×2); O to 3 Mo (×2)", "O*": "O to 3 Mo", "Mo(CH3C(O)CHC(CH2)O)*": "Mo to 6 Mo; C to 2 Mo (×3); C to 1 Mo; H to 1 Mo; O to 2 Mo", "OH*": "O to 2 Mo"}, "along_the_path": {"before": {"eV_against_the_top_on_the_structures_mesh": -1.13, "parting_C2–H5_Å": 1.1, "forming_H5–O16_Å": 2.19, "bonded": "Mo to 6 Mo; O to 2 Mo; C to 1 Mo; O to 3 Mo (×2)"}, "top": {"eV_against_the_top_on_the_structures_mesh": 0.0, "parting_C2–H5_Å": 1.56, "forming_H5–O16_Å": 1.13, "bonded": "Mo to 6 Mo; O to 2 Mo; C to 1 Mo; O to 3 Mo (×2)"}, "after": {"eV_against_the_top_on_the_structures_mesh": -0.08, "parting_C2–H5_Å": 2.08, "forming_H5–O16_Å": 1.0, "bonded": "Mo to 6 Mo; O to 2 Mo; C to 1 Mo; O to 3 Mo (×2)"}}, "at_the_top": {"bonds_to_the_slab_Å": {"Mo1–Mo(s)": [2.43, 2.57, 2.84, 2.9, 2.96, 3.37], "O7–Mo(s)": [2.11, 2.25], "C10–Mo(s)": [2.63], "O15–Mo(s)": [2.18, 2.19, 2.25], "O16–Mo(s)": [2.11, 2.19, 2.19]}, "own_bonds_Å": {"C2–C6": 1.4, "C6–O7": 1.35, "Mo1–C8": 2.29, "C6–C8": 1.46, "Mo1–C10": 2.43, "C8–C10": 1.46, "C10–C11": 1.51, "C10–O15": 1.41}, "bader_charge_e": -2.14, "bader_charges_e": {"Mo1": 0.23, "C2": -0.16, "C6": 0.57, "O7": -1.16, "C8": -0.22, "C10": 0.28, "C11": 0.04, "O15": -1.15, "O16": -1.17}, "work_function_eV": {"clean": 4.45, "with_it": 3.93}, "d_band_centre_of_the_bonded_atoms_when_clean_eV": -0.18, "largest_move_of_a_slab_atom_Å": 0.16, "wavenumbers_cm-1": "823i 91 104 119 142 168 186 201 216 238 253 254 285 290 332 388 413 434 467 518 558 600 660 696 765 816 874 928 973 997 1006 1073 1162 1196 1239 1245 1339 1352 1398 1413 1418 1534 2898 2968 2979 3008 3022 3121", "structure_Å": "Mo1 0.00 0.00 0.77; C2 3.37 0.15 3.22; H3 4.32 0.51 3.61; H4 2.83 -0.57 3.83; H5 4.22 -0.46 2.06; C6 2.63 1.07 2.47; O7 3.35 1.97 1.76; C8 1.17 1.08 2.41; H9 0.74 0.54 3.27; C10 0.28 2.12 1.91; C11 -0.87 2.57 2.79; H12 -0.49 3.16 3.64; H13 -1.41 1.70 3.19; H14 -1.58 3.18 2.22; O15 0.86 3.19 1.20; O16 4.83 -0.53 1.12; Mo(s) -1.24 0.18 -1.47; Mo(s) 0.80 -1.76 -1.47; Mo(s) -0.29 2.52 -0.62; Mo(s) 1.76 0.62 -0.78; Mo(s) 6.75 -0.75 0.09; Mo(s) -1.22 -2.46 0.05; Mo(s) 2.72 3.04 0.06; Mo(s) 4.62 1.27 0.05; Mo(s) 0.61 5.02 0.04; Mo(s) 3.76 -1.21 -0.67"}}, "run_times": ["a search for a fragment's poses with the learned potential PET-MAD (81 atoms): 797 s on 16 vCPUs (AMD EPYC).", "a search for a step's saddles with the learned potential PET-MAD (82 atoms): 1,462 s on 16 vCPUs (AMD EPYC).", "rev-vdW-DF2 search for a saddle and its ends in our DFT code, with the learned potential PET-MAD choosing the steps, 2 runs (82 atoms): 413 to 1,212 s each on 16 vCPUs (AMD EPYC).", "rev-vdW-DF2 relaxation of a slab in our DFT code (66 atoms): 29 s on 16 vCPUs (AMD EPYC).", "rev-vdW-DF2 single point on a slab in our DFT code, with a search for lower electronic states, 3 runs (66 to 82 atoms): 16 to 342 s each on 16 vCPUs (AMD EPYC).", "r²SCAN+rVV10 single point on a slab in our DFT code, with a search for lower electronic states, 2 runs (66 to 82 atoms): 117 to 175 s each on 16 vCPUs (AMD EPYC).", "optB88-vdW single point on a slab in our DFT code, with a search for lower electronic states, 2 runs (66 to 82 atoms): 36 to 106 s each on 16 vCPUs (AMD EPYC, Intel Xeon).", "RPBE single point on a slab in our DFT code, with a search for lower electronic states, 2 runs (66 to 82 atoms): 34 to 107 s each on 16 vCPUs (AMD EPYC, Intel Xeon).", "searches for saddles and their ends with a learned potential, and not DFT (82 atoms): 41 s on one shared H100.", "rev-vdW-DF2 force constants of an adsorbate by finite differences in our DFT code, 3 runs (82 atoms): 466 to 608 s each on 16 vCPUs (AMD EPYC)."]}